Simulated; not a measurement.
{"formula": "BaTl2", "space_group": "P6_3/mmc", "property": "electron–phonon coupling and superconductivity", "method": {"name": "An attempt at harmonic phonons and their coupling to the electrons by linear response in PBEsol, with spin–orbit coupling, and then at the isotropic Eliashberg equations, with an assumed μ* of 0.13, the conventional value (arXiv:cond-mat/9604124), which we take at the phonons' root mean square energy", "program": "dft"}, "notes": ["The second relaxation has no spin–orbit coupling.", "It's in PBEsol since we don't run r²SCAN's linear response with spin–orbit coupling."], "caution": "Some of these results are doubtful; see the notes after them.", "values": {"electron_phonon_coupling_lambda": null, "superconducting_temperature_K": null}, "structure": {"cell": {"a": 5.288, "c": 8.579}, "sites": [["Ba", "2b", 0, 0, 0.25], ["Tl", "4f", "1/3", "2/3", 0.0463]], "relaxed_in": "r²SCAN", "starting_structure": "a calculated one from the Materials Project"}, "ground_state": {"method": "r²SCAN", "program": "dft", "energy_above_hull_meV_per_atom": 0, "magnetic_order": "none"}, "notes_on_the_results": {"notes": ["No value is given. It is a semimetal or a poor metal, with a plasma energy of 1.2 eV in PBEsol, whose few carriers depend too much on the functional and the mesh.", "The run's numbers follow all the same. They may be far off.", "The DFT code relaxed the crystal again in PBEsol, where its volume is 4.7% smaller. Linear response gave its harmonic phonons and their coupling to the electrons, with spin–orbit coupling, on a mesh that stands for a supercell 16 Å wide. The electrons' smearing of 0.4 eV, with which the phonons were calculated, can hide a weak charge-density wave. For the sums over the Fermi surface, the phonons and their coupling were interpolated onto a much denser mesh.", "Coupling: λ = 0.11, with 0.11 states per eV per atom at PBEsol's Fermi level. The phonons that couple have a logarithmic mean of 6.3 meV and a root mean square of 7.6 meV, so λ⟨ω²⟩ = 6 meV². That product goes inversely as the mass of the atoms that move, so it weighs light atoms most, and compares the strength of scattering only between crystals of like masses. The highest phonon is 13.8 meV.", "Phonons under 6.9 meV give half of λ. By wavevector, the 18% of the zone that couples most strongly gives half. The three lowest of the 18 branches give 24%. By the atoms that move, Ba gives 0.03 and Tl gives 0.08.", "Transition: the isotropic Eliashberg equations give none down to 0.1 K with an assumed repulsion of μ* = 0.13, or even 0.10.", "The coupling makes the electrons 1 + λ = 1.11 times as heavy, and with that their heat capacity over the temperature is γ = 0.88 mJ/(mol K²) per formula unit. The bands alone give a plasma energy of E = 1.2 eV and a Fermi speed of v = 0.41 × 10⁶ m/s, in the mean over directions. With no isotropic transition, no gap, penetration depth or coherence length is given.", "With an eighth of the points on the mesh for the Fermi surface, λ comes out 1% higher. The density of states on the mesh for the Fermi surface is 4% above the converged one, so λ is probably about as much too high. The figure that is given for the states at the Fermi level is the converged one, and not the mesh's. The phonons' own mesh wasn't refined. At q = (0.5, 0, 0) and q = (0.5, 0, 0.5) in the reciprocal axes of the cell that is given, where a distortion would double the primitive cell, the phonons are merely interpolated, so an instability there could be missed.", "The remaining notes are on the crystal's structure and ground state.", "Spin–orbit coupling takes the ground state's density of states at the Fermi level from 0.12 to 0.09 per eV per atom."], "on_the_method": {"known_error": "In our tests on 11 heavy superconductors it gave 0.4 to 3.4 times the measured transition temperatures, and typically 0.8 times. Those runs had passed the checks that this one failed."}}, "run_times": {"this_property": ["PBEsol single point, 2 runs (6 atoms): 4 s (75 k-points) and 13 s (600 k-points) on 4 vCPUs (Intel Xeon).", "PBEsol relaxation (6 atoms, 245 k-points, 6 steps): 21 s on 4 vCPUs (Intel Xeon).", "PBEsol+SOC DFPT electron–phonon coupling with its ground state, Boltzmann resistivity and Eliashberg equations (6 atoms, 144 k-points, 18-point q-mesh, 3,888-point fine k- and q-mesh): 35 min on 60 vCPUs (Intel Xeon).", "Together these used 35 vCPU-hours."]}}